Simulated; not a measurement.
{"formula": "KPmSe2", "space_group": "R-3m", "property": "effective masses", "method": {"name": "r²SCAN+rVV10 without spin–orbit coupling or phonons, as the bare bands' conductivity masses, averaged over each edge's carriers at 300 K", "program": "Our DFT code and BoltzTraP2 26.3.1", "known_error": "We have no test with 4f electrons in the core, and in our tests against HSE06 with spin–orbit coupling, r²SCAN's mean masses were 8% off for the electrons of 12 semiconductors and 13% off for the holes of nine, which were mostly too light."}, "notes": ["A carrier's mass is the harmonic mean over directions.", "The distance to the next band is the least at one k-point, among the states within 0.1 eV of the edge.", "Real 4f levels, which are left out, can lie within the gap, and then take the place of a band edge.", "Spin–orbit coupling splits a degenerate valence top, and can make the holes' density-of-states mass lighter.", "Coordinates of k are in the reciprocal axes of the conventional cell.", "The remaining notes are on the crystal's structure and ground state.", "Pm is calculated as trivalent, with its 4f electrons held in the core, so their moment and levels are left out. Its PAW file is pslibrary's, regenerated with an added f projector that was set by agreement with VASP.", "The gap in r²SCAN+rVV10 is usually too narrow, but the 4f levels that are left out, above all Pr's and Tb's, can really lie inside a wide gap, and make the real one narrower still."], "values": {"electron_mass_mₑ": 0.52, "electron_masses_by_direction_mₑ": {"in the ab plane": 0.46, "along c": 0.72}, "electron_density_of_states_mass_mₑ": 1.3, "effective_density_of_conduction_states_at_300_K_per_cm3": 3.9e+19, "conduction_bottom_at": "zone-boundary point k = (0, 0.5, 1)", "distance_to_the_next_conduction_band_eV": 2.29, "hole_mass_mₑ": 0.72, "hole_masses_by_direction_mₑ": {"in the ab plane": 0.53, "along c": 2.7}, "hole_density_of_states_mass_mₑ": 1.4, "effective_density_of_valence_states_at_300_K_per_cm3": 4.1e+19, "valence_top_at": "Γ", "distance_to_the_next_valence_band_eV": 0.0}, "structure": {"cell": {"a": 4.281, "c": 22.702}, "sites": [["K", "3a", 0, 0, 0], ["Pm", "3b", 0, 0, 0.5], ["Se", "6c", 0, 0, 0.2377]], "relaxed_in": "r²SCAN+rVV10", "starting_structure": "a calculated one from the Alexandria database"}, "ground_state": {"method": "r²SCAN+rVV10", "program": "our DFT code", "energy_above_hull_meV_per_atom": 0, "magnetic_order_without_4f_moments": "none"}, "notes_on_the_results": {"notes": ["Two bands meet at the valence top, to within 5 meV."]}, "run_times": {"this_property": ["Our DFT code, r²SCAN+rVV10 single point with band energies, 6 runs (4 atoms, 81 k-points): from 11 s (bands at 146 k-points) to 31 s (bands at 320 k-points) on 4 vCPUs (Intel Xeon), summing to 2.0 min.", "BoltzTraP2, band interpolation and Boltzmann transport (4 atoms, 4 bands, 668 irreducible k-points): 48 s on 4 vCPUs (AMD EPYC).", "Together these used 11 vCPU-minutes."]}}